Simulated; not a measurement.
{"formula": "Ag2BiSbSe4", "space_group": "Imma", "property": "point defect", "of": {"defect": "Co on Sb's site"}, "method": {"name": "DD-RSH-CAM supercell at one k-point, with the atoms held where r²SCAN left them after a search in PBEsol, and corrected for its size", "program": "VASP 6.6.1, with our DFT code for the band gap and the permittivities, and pydefect 0.10.1 for the correction", "known_error": "Only four levels of V to Ni in semiconductors were checked, which were 0.5 eV from measured ones on average and up to 1.2."}, "notes": ["Charges from +2 to −4 were calculated, in a supercell of 64 atoms whose images lie 11.6 Å apart. There, at one mean-value k-point, away from Γ, VASP relaxed 43 defect structures with PBEsol, and then, with r²SCAN, the best at each charge that the defect held. A relaxation stops, often at its first step in the second functional, once it is predicted to gain under 4 meV more in the first or 8 meV in the second, and that gain is counted. One that runs out of steps may have up to 50 meV left. The size correction (after Kumagai and Oba) uses a static permittivity of 80 to over 200 by axis.", "Where Co has a partly filled d or f shell, its levels are less sure, since its structures and spins come from semilocal functionals, and a hybrid too can misplace such a shell.", "An electron that might trap itself beside it wasn't sought. Only the nearest neighbours are listed, so longer bonds may be left out.", "The remaining notes are on the crystal's structure and ground state.", "r²SCAN puts Cu's and Ag's filled d levels too high, so such a compound's gap is typically 0.6 to 1.1 eV too narrow, and can close."], "caution": "Some of these results are doubtful; see the notes after them.", "values": {"host_band_gap_eV": 0.62, "stable_charges": [0, -1], "further_charges_may_be_stable": true, "transition_levels": [{"charges": "0/-1", "above_valence_band_eV": null, "below_conduction_band_eV": null}]}, "structure": {"cell": {"a": 8.181, "b": 8.224, "c": 11.604}, "sites": [["Ag", "4a", 0, 0, 0], ["Ag", "4c", 0.25, 0.25, 0.25], ["Bi", "4b", 0, 0, 0.5], ["Sb", "4d", 0.25, 0.25, 0.75], ["Se", "8h", 0, 0.0015, 0.246], ["Se", "8i", 0.2419, 0.25, 0.0007]], "relaxed_in": "r²SCAN", "starting_structure": "a calculated one from the Alexandria database"}, "ground_state": {"method": "r²SCAN", "program": "our DFT code", "energy_above_hull_meV_per_atom": 18, "magnetic_order": "none"}, "notes_on_the_results": {"notes": ["VASP then ran DD-RSH-CAM on five of the defect's structures and on the perfect cell, with the atoms held. Those are the states that were stable in r²SCAN or might become so, with any other spin that lay lowest in PBEsol but that neither of the two could hold, and the hybrid hasn't tested any other charge. The valence-band top is the perfect cell's highest level, moved by r²SCAN's step from its k-point to the true top, and the gap of 0.6 eV is DD-RSH-CAM's by our DFT code. These values leave out spin–orbit coupling, which narrows the ground state's gap by 0.08 eV. DD-RSH-CAM's share of exact exchange falls from 100% at short range to 5% at long range, which is the inverse of the crystal's electronic permittivity, and is half way between at 0.4 Å.", "As the Fermi level rises through the gap, the defect's charge goes from 0 to −1. (0/−1) isn't settled: at a charge of 0, a further hole may well be held like the one before it, but this method can't show by how much. It isn't known whether the defect can turn positive.", "Counting from the valence-band top, the study from r²SCAN's energies, in HSE06's gap of 0.7 eV, has (0/−1) not settled.", "At a charge of −1, with three unpaired electrons and 97% of the atoms' spin on one Co, it has 5 Se at 2.57 to 2.68 Å, where Sb had 6 Se at 2.91 Å (of which 1 Se is now 3.36 Å away), and lies 0.3 Å off the site.", "These further numbers aren't settled. Another state at a charge of 0 isn't counted, since some of the charge is in a band. If it is counted, then by DD-RSH-CAM's own states, at 0, −1, −2 and −3, (0/−1) lies 0.65 eV inside the valence band. The energy of so spread a hole depends on the cell. At its one k-point, the perfect crystal's highest filled level lies 0.34 eV below the valence-band top, and the hole gains up to 0.08 eV by exchange with itself."]}, "run_times": {"this_property": ["Our DFT code, r²SCAN DFPT permittivity and Born charges with their ground state (16 atoms, 72 k-points, 7×7×7 k-mesh for the density and further k-points of its own for the field's response): 5.7 min on 16 vCPUs (Intel Xeon).", "Our DFT code, RPA@r²SCAN dielectric matrix at one q-point with its ground state (16 atoms, 1 k-point, 1,628 empty bands, 150 eV screening cutoff): 74 s on 16 vCPUs (Intel Xeon).", "Our DFT code, DD-RSH-CAM single point, 2 runs (16 atoms, 48 k-points): 4.3 to 5.7 min each on 16 vCPUs (Intel Xeon).", "Our DFT code, DD-RSH-CAM's screened stand-in single point with band energies (16 atoms, 48 k-points, bands at 9 k-points): 7.6 min on 16 vCPUs (Intel Xeon).", "Our DFT code, HSE06 single point with band energies (16 atoms, 48 k-points, bands at 9 k-points): 6.2 min on 16 vCPUs (Intel Xeon).", "Our DFT code, HSE06 single point (16 atoms, 48 k-points): 3.6 min on 16 vCPUs (Intel Xeon).", "Our DFT code, r²SCAN single point with band energies (16 atoms, 48 k-points, bands at 4 k-points): 32 s on 4 vCPUs (Intel Xeon).", "Our DFT code, r²SCAN DFPT Γ-point phonons, permittivity and Born charges with their ground state (16 atoms, 72 k-points, 7×7×7 k-mesh for the density and further k-points of its own for the field's response): 9.0 min on 16 vCPUs (Intel Xeon).", "Our DFT code, r²SCAN DFPT Γ-point phonons with their ground state (16 atoms, 6×6×6 k-mesh): 6.0 min on 16 vCPUs (Intel Xeon).", "pydefect, finite-size charge corrections, 50 runs: 2 to 5 s each on 4 vCPUs, summing to 2.1 min.", "Its runs, timed or not, include those on the perfect crystal, and the semilocal search for the defect's structures."]}}